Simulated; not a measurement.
{"formula": "HfMo2O8", "space_group": "P-3m1", "property": "quasiparticle band gap", "method": {"name": "G₀W₀ from r²SCAN, without phonons or spin–orbit coupling, but for the values that name the coupling", "program": "dft", "known_error": "In our tests on 47 oxides of early transition metals, G₀W₀ from r²SCAN was nearly always too wide: by 0.3 eV on average against ten band gaps, and by 1.2 against 37 edges of absorption. With Ti, V or Cr that is probably partly because our basis is incomplete."}, "notes": ["For the gap with spin–orbit coupling, each band edge is moved as the coupling moves it in r²SCAN.", "Excitons absorb light below this gap: by some tens of meV in a covalent semiconductor, by up to several tenths of an eV in an oxide, and by 1 to 4 eV where molecular ions or separate groups, such as NO₂⁻ or VO₄³⁻, hold them.", "The DFT code gives the quasiparticle levels, and our own scripts extrapolate them in plane waves and k-points and interpolate them onto a denser mesh of k-points.", "Coordinates of k are in the reciprocal axes of the conventional cell."], "structure": {"cell": {"a": 5.878, "c": 5.637}, "sites": [["Hf", "1a", 0, 0, 0], ["Mo", "2d", "1/3", "2/3", 0.3065], ["O", "2d", "1/3", "2/3", 0.6082], ["O", "6i", 0.1669, 0.8331, 0.2066]], "relaxed_in": "r²SCAN+rVV10", "starting_structure": "a calculated one from the Open Quantum Materials Database"}, "values": {"band_gap_eV": 5.6, "gap_type": "indirect", "valence_top_at": "near k = (0, 0.33, 0.16)", "conduction_bottom_at": "Γ", "least_direct_gap_eV": 5.69, "least_direct_gap_at": "Γ", "numerical_error_eV": 0.07, "quasiparticle_weight_at_valence_top": 0.75, "quasiparticle_weight_at_conduction_bottom": 0.8, "gap_between_the_same_states_in_r²SCAN_eV": 3.77, "gap_between_the_same_states_with_bare_exchange_eV": 13.7, "band_gap_with_spin_orbit_eV": 5.54, "gap_type_with_spin_orbit": "indirect, but nearly direct", "least_direct_gap_with_spin_orbit_eV": 5.6}, "ground_state": {"method": "r²SCAN+rVV10", "program": "dft", "energy_above_hull_meV_per_atom": 27, "band_gap_eV": 3.76, "band_gap_with_spin_orbit_eV": 3.69, "magnetic_order": "none"}, "notes_on_the_results": {"notes": ["G₀W₀ starts from r²SCAN without rVV10, whose gap on this structure is 3.77 eV.", "On 48 k-points, with the screening and the empty bands cut off at 100 eV, G₀W₀'s gap is an unconverged 5.43 eV. Extrapolating the mesh, from 18 and 48 points, changes that by 0.00 eV. Extrapolating the basis, by runs with harder PAW files and cutoffs of up to 260 eV on a coarser mesh, and by a remainder that is fitted to higher cutoffs in small cells, changes it by +0.18 eV. An edge lies between the mesh's points, where the correction is interpolated. The numerical error is about ±0.07 eV, mostly from the basis.", "The remaining notes are on the crystal's structure and ground state.", "The crystal lies 27 meV per atom above another structure of this formula, one from the Materials Project in space group C2/c."]}, "run_times": {"this_property": ["G₀W₀@r²SCAN quasiparticle energies with their ground state, 5 runs (11 atoms): from 8 s (2×2×2 k-mesh, 434 bands, 100 eV screening cutoff) to 32 s (48 k-points, 434 bands, 100 eV screening cutoff) on 4 vCPUs (Intel Xeon), summing to 92 s.", "G₀W₀@r²SCAN quasiparticle energies with their ground state (11 atoms, 2×2×2 k-mesh, 1,657 bands, 260 eV screening cutoff): 52 s on 16 vCPUs (Intel Xeon).", "r²SCAN+rVV10 single point with band energies, 2 runs (11 atoms, 4×4×4 k-mesh): 6 s (bands at 8 k-points) and 6 s (bands at 2 k-points) on 4 vCPUs (Intel Xeon).", "r²SCAN single point, 2 runs (11 atoms): 7 s (4×4×4 k-mesh) and 10 s (336 k-points) on 4 vCPUs (AMD EPYC).", "r²SCAN single point with band energies, 3 runs (11 atoms, 4×4×4 k-mesh): from 7 s (bands at 15 k-points) to 10 s (bands at 52 k-points) on 4 vCPUs (AMD EPYC), summing to 24 s.", "r²SCAN+SOC single point with band energies (11 atoms, 4×4×4 k-mesh, with a search for the band edges over many further k-points): 8 s on 16 vCPUs (Intel Xeon).", "r²SCAN single point with band energies (11 atoms, 4×4×4 k-mesh, bands at 1 k-point): 5 s on 4 vCPUs (Intel Xeon).", "Together these used 26 vCPU-minutes."]}}